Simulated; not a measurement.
{"formula": "Rh3Zn8", "space_group": "C2/m", "property": "Bader charges", "method": {"name": "r²SCAN, with Bader's analysis of the density", "program": "our DFT code", "known_error": "In our tests on over 100 crystals, our DFT code's and VASP's mean charges of an element differed by 0.01 e in the median, and by about 0.3 e at most, in perchlorates, where our DFT code's match a calculation with all the electrons."}, "notes": ["Sites are numbered by element in the order of the structure's list, and are given only where an element's atoms differ by 0.05 e or more.", "A Bader charge is not an oxidation state: in a salt it's usually smaller, and in an alloy it also counts how the atoms share the space.", "Our own script averages the atoms' charges, and gives any maximum of the density on a bond between two like atoms of a non-metal or metalloid to those atoms.", "Electrons between the atoms, as in an electride, count as an atom's unless the density has a maximum there."], "values": {"mean_charges_e": {"Rh": -0.72, "Zn": 0.27}, "charges_of_unlike_sites_e": {"Zn1": 0.24, "Zn2": 0.22, "Zn3": 0.29, "Zn4": 0.32}, "mean_basin_volumes_Å3": {"Rh": 17.5, "Zn": 12.0}}, "structure": {"cell": {"a": 8.702, "b": 3.625, "c": 9.654, "beta": 102.58}, "sites": [["Rh", "2a", 0, 0, 0], ["Rh", "4i", 0.0893, 0, 0.6478], ["Zn", "4i", 0.1851, 0, 0.2737], ["Zn", "4i", 0.2714, 0, 0.9092], ["Zn", "4i", 0.3649, 0, 0.54], ["Zn", "4i", 0.4567, 0, 0.1776]], "relaxed_in": "r²SCAN", "starting_structure": "a calculated one from the Alexandria database"}, "ground_state": {"method": "r²SCAN", "program": "our DFT code", "energy_above_hull_meV_per_atom": 48, "magnetic_order": "none"}, "run_times": {"this_property": ["Our DFT code, r²SCAN single point with Bader charges (11 atoms, 588 k-points): 20 s on 16 vCPUs (AMD EPYC)."]}}